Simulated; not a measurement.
{"formula": "Ac2CoRhO6", "space_group": "P2_1/c", "property": "magnetic ground state among collinear orders", "method": {"name": "r²SCAN+U (U = 2.3 eV on Co)", "program": "dft", "known_error": "On oxides and halides with a U in our tests, it told rightly whether a magnet has a net moment or is an antiferromagnet in 158 of 184, missed measured ordered moments by 0.3 μB on average, and gave an order to 10 of 11 that really have none."}, "notes": ["The moments are spins alone, and a site's is that within a sphere whose radius is about 0.4 of its atom's shortest bond. That holds only a third to three quarters of a 4d or 5d ion's spin.", "A label such as O1 counts that element's sites, in the structure's order.", "The values with spin–orbit coupling rest on a further run, with no atom moved and the spins started along c. All the others leave it out.", "The magnetic orders were compared without spin–orbit coupling, which is strong on Rh, and can change which is lowest."], "caution": "Some of these results are doubtful; see the notes after them.", "values": {"magnetic_order": "ferromagnetic", "kind_of_order_is_decided_in_this_method": true, "net_moment_μB_per_formula_unit": 4.0, "magnetisation_T": 0.36, "site_moments_μB": {"Co": 2.6, "Rh": 0.57, "O1": 0.11, "O2": 0.09, "O3": 0.06}, "spin_polarisation_at_fermi_level_percent": -100, "whole_band_gap_of_the_insulating_spin_eV": 2.1, "with_spin_orbit": {"sizes_of_spin_moments_μB": {"Co": 2.6, "Rh": 0.56}, "net_spin_moment_μB_per_formula_unit": 3.98}, "without_it_on_the_same_k_points": {"sizes_of_spin_moments_μB": {"Co": 2.6, "Rh": 0.57}, "net_spin_moment_μB_per_formula_unit": 4.0}, "list_of_orders": [{"order": "parallel spins", "energy_meV_per_magnetic_atom": 0}, {"order": "spins opposed in half of the Co–Rh pairs at 3.99 Å, none at 4.03 Å and none of the Co–Co pairs at 5.68 Å", "energy_meV_per_magnetic_atom": 9.1}, {"order": "spins opposed in none of the Co–Rh pairs at 3.99 Å, half at 4.03 Å and none of the Co–Co pairs at 5.68 Å", "energy_meV_per_magnetic_atom": 9.2}, {"order": "Co opposed to Rh (spins opposed in all of the Co–Rh pairs at 3.99 Å, all at 4.03 Å and none of the Co–Co pairs at 5.68 Å) (0.4 μB on Rh)", "energy_meV_per_magnetic_atom": 47}]}, "structure": {"cell": {"a": 5.684, "b": 5.703, "c": 9.798, "beta": 125.5}, "sites": [["Co", "2a", 0, 0, 0], ["Rh", "2d", 0.5, 0, 0.5], ["Ac", "4e", 0.2554, 0.0248, 0.7498], ["O", "4e", 0.1949, 0.0112, 0.2542], ["O", "4e", 0.2591, 0.7188, 0.0317], ["O", "4e", 0.3149, 0.2211, 0.0318]], "relaxed_in": "r²SCAN+U (U = 2.3 eV on Co)", "starting_structure": "a calculated one from the Alexandria database"}, "ground_state": {"method": "r²SCAN+U", "program": "dft", "energy_above_hull_meV_per_atom": 0}, "notes_on_the_results": {"notes": ["By their coarse meshes of k-points, the list's energies can be several meV off.", "The polarisation is averaged over about 0.1 eV, and is negative since it favours the minority spin.", "The pairs that O bridges at over 140° are Co–O–Rh at 3.99 Å (160°) and 4.03 Å (160 to 161°).", "This is the lowest state found from 19 collinear starts. The list's distances and energies, per Co or Rh atom, are from rougher runs with fewer k-points, on the structure relaxed from parallel spins. With the two compared states relaxed and with the full k-points, the best other state lies 6.3 meV per Co or Rh atom higher. The list leaves out further states, from +9.4 up.", "The electrons with a U may settle in several states, and this is the lowest that a search found in this cell.", "It is a half-metal, with its gap in the majority spin.", "The crystal comes out as a metal with its U, which suits insulators: a U favours moments, and an order of charges or orbitals that would open a gap can be missed."]}}